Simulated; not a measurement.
{"formula": "Zr4Ir2N", "space_group": "Fd-3m", "property": "relaxed structure and formation energy", "method": {"name": "r²SCAN", "program": "dft", "known_error": "On alloys and other crystals with few anions or none in our tests, it missed measured formation enthalpies by 0.05 eV per atom and volumes by 1.5% on average. Its competing phases and elements may have used one too. Put on one zero, their energies agreed within 0.13 meV per atom in nine of ten, but about one magnetic run in fifty ended in another state."}, "notes": ["A learned potential took the relaxation's first steps, and DFT finished it. No distortion of lower symmetry was looked for, except any that an order of spins or orbitals brings, so the crystal may be unstable against one.", "The values with spin–orbit coupling rest on a further run, with no atom moved. All the others leave it out.", "The hull is built from a list of measured and predicted phases of these elements, in the same method. Most of those were relaxed by a learned potential and then loosely by DFT, which in a few left the potential's cell as it was.", "In our tests the cohesive energies of 22 transition metals missed by 0.4 eV per atom on average, and a compound carries its elements' errors in proportion.", "The states at the Fermi level are averaged over about 0.1 eV.", "A label such as Zr1 counts that element's sites, in the structure's order.", "The formation energy is relative to ω-Zr (lower in r²SCAN than its usual form), fcc Ir and N₂ molecules.", "Our list of phases has no other structure of this formula, so none was compared."], "structure": {"origin_choice": 2, "cell": {"a": 12.423}, "sites": [["Zr", "16c", 0, 0, 0], ["Zr", "48f", 0.4414, 0.125, 0.125], ["Ir", "32e", 0.2159, 0.2159, 0.2159], ["N", "16d", 0.5, 0.5, 0.5]], "relaxed_in": "r²SCAN", "before_relaxation": {"source": "a calculated one from the Materials Project", "space_group": "Fd-3m", "origin_choice": 2, "cell": {"a": 12.427}, "sites": [["Zr", "16c", 0, 0, 0], ["Zr", "48f", 0.4414, 0.125, 0.125], ["Ir", "32e", 0.2159, 0.2159, 0.2159], ["N", "16d", 0.5, 0.5, 0.5]]}}, "values": {"formation_energy_eV_per_atom": -1.2, "energy_above_hull_meV_per_atom": 0, "cohesive_energy_eV_per_atom": 7.17, "band_gap_eV": 0.0, "states_at_fermi_level_per_eV_per_atom": 0.74, "unenhanced_sommerfeld_coefficient_mJ_per_K2_per_mol_of_atoms": 1.73, "density_g_per_cm3": 10.58, "volume_Å3_per_atom": 17.12, "magnetic_order": "none", "formation_energy_with_spin_orbit_eV_per_atom": -1.203, "band_gap_with_spin_orbit_eV": 0.0, "states_at_fermi_level_with_spin_orbit_per_eV_per_atom": 0.67, "dimensions_of_bonding": 3, "is_polar": false, "nearest_neighbours_Å": {"Zr–N": 2.31, "Zr–Ir": 2.75}, "neighbours": {"Zr1": "6 Ir at 2.75 Å and 6 Zr at 3.24 Å [icosahedron]", "Zr2": "2 N at 2.31 Å (143° apart), 4 Ir (2 at 2.81 and 2 at 3.22 Å) and 10 Zr (4 at 3.23, 2 at 3.24 and 4 at 3.32 Å)", "Ir": "9 Zr (3 at 2.75, 3 at 2.81 and 3 at 3.22 Å) and 3 Ir at 3.19 Å", "N": "6 Zr at 2.31 Å [NZr₆ octahedron]"}, "lowest_mixture_of_other_formulas": [{"formula": "Zr3IrN", "space_group": "Cmcm", "share_of_atoms": 0.714, "formation_energy_eV_per_atom": -1.27, "structure_is_from": "Alexandria"}, {"formula": "ZrIr", "space_group": "Cmcm", "share_of_atoms": 0.286, "formation_energy_eV_per_atom": -0.972, "structure_is_from": "the Materials Project"}], "energy_above_that_mixture_meV_per_atom": -15}, "notes_on_the_results": {"notes": ["The relaxed crystal is itself among the listed phases, one from the Materials Project, and the Materials Project or the COD lists a sample in its space group.", "No lower state came from starting with parallel or opposed spins."]}, "run_times": {"relaxation_and_ground_state": ["r²SCAN single point, 9 runs (28 atoms): from 19 s (4×4×4 k-mesh, light settings) to 48 s (4×4×4 k-mesh, spin-polarised, light settings) on 4 vCPUs (AMD EPYC), summing to 5.2 min.", "r²SCAN single point, 9 runs: from 11 s (28 atoms, 6×6×6 k-mesh) to 55 s (56 atoms, 32 k-points, spin-polarised, light settings) on 16 vCPUs (AMD EPYC), summing to 4.9 min.", "r²SCAN relaxation (28 atoms, 5×5×5 k-mesh, 6 steps): 15 s on 16 vCPUs (AMD EPYC).", "r²SCAN single point with band energies (28 atoms, 5×5×5 k-mesh, bands at 32 k-points): 17 s on 16 vCPUs (AMD EPYC).", "r²SCAN single point with density of states (28 atoms, 4×4×4 k-mesh, 8×8×8 k-mesh for the density of states): 17 s on 16 vCPUs (AMD EPYC).", "r²SCAN+SOC single point with density of states (28 atoms, 4×4×4 k-mesh, 8×8×8 k-mesh for the density of states): 47 s on 16 vCPUs (AMD EPYC).", "Together these used 2.1 vCPU-hours."]}}